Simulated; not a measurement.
{"formula": "BaAg2In10", "space_group": "Fmmm", "property": "optical response and colour of a metal", "method": {"name": "r²SCAN", "program": "dft", "known_error": "In our tests on 21 metals, its reflectance near 633 nm missed the measured one by 4 percentage points in the median, but by 19 to 28 in copper, TiN and AuAl₂, and in an earlier test by 38 in VN."}, "notes": ["The spectrum is that of independent particles, without local fields or spin–orbit coupling. The free electrons' damping isn't calculated, but taken as 0.1 eV. The transitions between bands are smeared by 0.1 eV, and their lifetimes, which would smooth peaks and dips, are left out.", "A reflectance is a flat surface's at normal incidence, and the colour is that of its mirror reflection in daylight. They and ε are means over polarisations. The film is free-standing and has that mean ε, and the sunlight is AM1.5G. The sphere is far smaller than the wavelength, and a value for a range is a mean over photon energy.", "The lowest plasmon is taken as the first energy at which ε₁ rises through zero with an ε₂ under 2, or under 5 if that zero is sharp. The strongest peak of energy loss can lie far higher. Over 8 eV ε₁ often grazes zero, so the plasmon can be many eV wide, and another zero could have counted. Its energy hasn't been tested against measurement."], "values": {"unscreened_plasma_energy_of_free_electrons_eV": 4.93, "least_unscreened_plasma_energy_over_polarisations_eV": 4.44, "polarisation_of_plasmon_and_onset": "along a", "lowest_plasmon_eV": 10.5, "interband_onset_eV": null, "reflectance_percent": {"450 nm": 78, "550 nm": 79, "633 nm": 79, "650 nm": 79}, "permittivity_at_633_nm": {"ε1": -27, "ε2": 26}, "interband_ε2": {"0.5 eV": 137, "0.75 eV": 87, "1 eV": 74, "1.25 eV": 57, "1.5 eV": 44, "2 eV": 25, "3 eV": 8.8, "5 eV": 2.2}, "plasmonic_quality_−ε1/ε2_at_633_nm": 1.0, "colour_CIELAB": {"L*": 91, "a*": 0, "b*": 0, "C*": 1}, "sunlight_absorbed_by_an_opaque_piece_percent": 21, "daylight_through_a_10_nm_film_percent": 15, "width_of_hyperbolic_range_eV": 0.0, "absorption_of_a_small_sphere_in_water_um2_per_um3": {"400 to 700 nm": 8.2, "700 to 1350 nm": 2.2}, "mean_interband_ε2_from_800_to_2500_nm": 75}, "structure": {"cell": {"a": 5.848, "b": 13.707, "c": 16.967}, "sites": [["Ba", "4a", 0, 0, 0], ["Ag", "8d", 0.25, 0, 0.25], ["In", "8e", 0.25, 0.25, 0], ["In", "16m", 0, 0.1106, 0.3769], ["In", "16m", 0, 0.1706, 0.1847]], "relaxed_in": "r²SCAN", "starting_structure": "a calculated one from the Alexandria database"}, "ground_state": {"method": "r²SCAN", "program": "dft", "energy_above_hull_meV_per_atom": 55, "magnetic_order": "none"}, "notes_on_the_results": {"notes": ["The free electrons' plasma energy is 4.93 eV (5.6 along a, 4.4 along b and 4.7 along c). The plasmon is given for light polarised along a, where the crystal conducts best. With the transitions between bands, the lowest plasmon lies at 10.50 eV, where that polarisation's ε₁ rises through zero and ε₂, with the free electrons' part, is 0.39.", "For light polarised along a, the ε₂ of the transitions between bands is already over 1 at 0.3 eV, the lowest energy that is looked at, so no onset is given. A clear window, in which it stays under 1 just above the plasmon, is looked for only where the plasmon lies under 5 eV.", "At 633 nm, depending on the polarisation, it reflects 81% along a, 75% along b and 80% along c, a contrast of 5 points by the unrounded values.", "The absorption of a small sphere of it in water has no strong, clear peak between 0.5 and 5 eV, but rises to 169 μm² per μm³ by 5 eV. The sphere's plasmon needs ε₁ near −3.5 and a small ε₂."]}, "run_times": {"this_property": ["r²SCAN single point with independent-particle optics (13 atoms, 192 k-points, 191 bands, k·p interpolation between the k-points): 6.1 min on 4 vCPUs (Intel Xeon)."]}}